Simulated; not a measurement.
{"formula": "Ca3Pd4Ge4", "space_group": "I-43m", "property": "relaxed structure and formation energy", "method": {"name": "r²SCAN", "program": "dft", "known_error": "On alloys and other crystals with few anions or none in our tests, it missed measured formation enthalpies by 0.05 eV per atom and volumes by 1.5% on average. Its competing phases and elements may have used any of our builds. Put on one zero, their energies agreed within 0.13 meV per atom in nine of ten, but about one magnetic run in fifty ended in another state."}, "notes": ["A learned potential took the relaxation's first steps, and DFT finished it. No distortion of lower symmetry was looked for, except any that an order of spins or orbitals brings, so the crystal may be unstable against one.", "The hull is built from a list of measured and predicted phases of these elements, in the same method. Most of those were relaxed by a learned potential and then loosely by DFT, which in a few left the potential's cell as it was.", "In our tests the cohesive energies of 22 transition metals missed by 0.4 eV per atom on average, and a compound carries its elements' errors in proportion.", "The states at the Fermi level are averaged over about 0.1 eV.", "The formation energy is relative to fcc Ca, fcc Pd (ferromagnetic in r²SCAN, unlike the real metal; the moments lower that metal by about 10 meV per Pd atom) and diamond Ge."], "values": {"formation_energy_eV_per_atom": -0.698, "energy_above_hull_meV_per_atom": 105, "cohesive_energy_eV_per_atom": 4.17, "band_gap_eV": 0.0, "states_at_fermi_level_per_eV_per_atom": 0.47, "unenhanced_sommerfeld_coefficient_mJ_per_K2_per_mol_of_atoms": 1.1, "density_g_per_cm3": 6.1, "volume_Å3_per_atom": 20.7, "magnetic_order": "none", "dimensions_of_bonding": 3, "is_polar": false, "nearest_neighbours_Å": {"Pd–Ge": 2.35, "Ca–Ge": 3.15}, "neighbours": {"Ca": "8 Ge (4 at 3.15 and 4 at 3.72 Å), 4 Pd at 3.16 Å and 4 Ca at 3.85 Å", "Pd": "4 Ge (1 at 2.35 and 3 at 2.53 Å), 3 Pd at 3.05 Å and 3 Ca at 3.16 Å", "Ge": "4 Pd (1 at 2.35 and 3 at 2.53 Å) and 6 Ca (3 at 3.15 and 3 at 3.72 Å)"}, "shortest_distances_of_other_pairs_Å": {"Ge–Ge": 3.99}, "lowest_mixture_of_other_formulas": [{"formula": "Ca5Pd6Ge6", "space_group": "Im-3m", "share_of_atoms": 0.773, "formation_energy_eV_per_atom": -0.825, "structure_is_from": "the Materials Project"}, {"formula": "CaPd2Ge2", "space_group": "I4/mmm", "share_of_atoms": 0.227, "formation_energy_eV_per_atom": -0.729, "structure_is_from": "the Materials Project"}], "energy_above_that_mixture_meV_per_atom": 105}, "structure": {"cell": {"a": 7.693}, "sites": [["Ca", "6b", 0, 0.5, 0.5], ["Pd", "8c", 0.14, 0.14, 0.14], ["Ge", "8c", 0.3166, 0.3166, 0.3166]], "relaxed_in": "r²SCAN", "before_relaxation": {"source": "a guess, made by putting other elements into a known structure and scaling its cell", "space_group": "I-43m", "cell": {"a": 7.712}, "sites": [["Ca", "6b", 0, 0.5, 0.5], ["Pd", "8c", 0.1304, 0.1304, 0.1304], ["Ge", "8c", 0.3104, 0.3104, 0.3104]]}}, "notes_on_the_results": {"notes": ["Another structure of this formula, one from OQMD in space group Immm, lies 78 meV per atom below the crystal. That structure has a formation energy of −0.776 eV per atom and 20.3 Å³ per atom, and is listed with 11 atoms in its primitive cell. On its own mesh of k-points, that structure's gap is zero in r²SCAN.", "No lower state came from starting with parallel or opposed spins."]}, "run_times": {"relaxation_and_ground_state": ["The learned potential PET-MAD, first guess at the structure, which DFT may not use (11 atoms): 21 s on 4 vCPUs (AMD EPYC).", "r²SCAN single point, 6 runs (11 atoms): from 12 s (6×6×6 k-mesh, light settings) to 37 s (6×6×6 k-mesh, spin-polarised, light settings) on 4 vCPUs (Intel Xeon), summing to 2.5 min.", "r²SCAN single point, 5 runs (spin-polarised, light settings): from 9 s (11 atoms, 6×6×6 k-mesh) to 64 s (22 atoms, 108 k-points) on 16 vCPUs, summing to 2.5 min.", "r²SCAN relaxation (11 atoms, 6×6×6 k-mesh, 4 steps): 33 s on 4 vCPUs (Intel Xeon).", "r²SCAN single point with band energies (11 atoms, 6×6×6 k-mesh, bands at 50 k-points): 34 s on 4 vCPUs (Intel Xeon).", "Together these used 56 vCPU-minutes."]}}